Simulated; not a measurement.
{"formula": "Pr3Al4Si6", "space_group": "P-3m1", "property": "Bader charges", "method": {"name": "r²SCAN, with Bader's analysis of the density", "program": "our DFT code", "known_error": "In our tests on ten compounds of lanthanides with 4f in the core, our DFT code's charge on the lanthanide was 0.03 to 0.08 e higher than VASP's, and no other element's differed by more."}, "notes": ["Sites are numbered by element in the order of the structure's list, and are given only where an element's atoms differ by 0.05 e or more.", "A Bader charge is not an oxidation state: in a salt it's usually smaller, and in an alloy it also counts how the atoms share the space.", "Our own script averages the atoms' charges, and gives any maximum of the density on a bond between two like atoms of a non-metal or metalloid to those atoms.", "Electrons between the atoms, as in an electride, count as an atom's unless the density has a maximum there.", "The remaining notes are on the crystal's structure and ground state.", "Pr is calculated as trivalent, with its 4f electrons held in the core, so their moment and levels are left out. Its PAW file is pslibrary's, regenerated with an added f projector that was set by agreement with VASP."], "values": {"mean_charges_e": {"Pr": 1.43, "Al": 1.82, "Si": -1.93}, "charges_of_unlike_sites_e": {"Si1": -2.47, "Si2": -0.79, "Si3": -2.53}, "mean_basin_volumes_Å3": {"Pr": 21.5, "Al": 8.4, "Si": 29.6}}, "structure": {"cell": {"a": 4.184, "c": 18.192}, "sites": [["Pr", "1a", 0, 0, 0], ["Pr", "2c", 0, 0, 0.388], ["Al", "2d", "1/3", "2/3", 0.14], ["Al", "2d", "1/3", "2/3", 0.7566], ["Si", "2d", "1/3", "2/3", 0.2793], ["Si", "2d", "1/3", "2/3", 0.503], ["Si", "2d", "1/3", "2/3", 0.8961]], "relaxed_in": "r²SCAN", "starting_structure": "a calculated one from the Materials Project"}, "ground_state": {"method": "r²SCAN", "program": "our DFT code", "energy_above_hull_meV_per_atom": 19, "magnetic_order_without_4f_moments": "none"}, "run_times": {"this_property": ["Our DFT code, r²SCAN single point with Bader charges (13 atoms, 441 k-points): 11 s on 16 vCPUs (AMD EPYC)."]}}